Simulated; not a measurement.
{"title": "HF breaking the Si–O back bond of (*O)₂SiF₂, with a second HF as the proton's relay, on amorphous SiO₂ with 4.1 F per nm², at site 2", "sort": "cleavage of a back bond", "process": "chemical etching, by neutral molecules or atoms in a vacuum, with no ions, light or solvent", "equation": "(*O)₂SiF₂ + HF(g) + HF(g) → (*O)SiF₃ + *OH + HF(g)", "notation": "A star marks an atom that is bound to the rest of the solid, a dot a dangling bond, and (g) one molecule or atom in the gas.", "surface": "amorphous SiO₂ with 4.1 F per nm². The values are those of this slab's site 2 alone, and a glass's other sites can differ widely, even with the same formula.", "molecules": ["HF, hydrogen fluoride"], "series": [{"series": "A molecule breaks one of a surface atom's bonds (the etchant: HF; the surface: amorphous SiO₂ with 4.1 F per nm²; the site: 2; the bond: to *O (a back bond); the atom's end groups: F₂; the atom's bonds to the solid: 2)", "what_changes": "the proton's relay", "here": "HF"}, {"series": "A molecule breaks one of a surface atom's bonds (the etchant: HF; the proton's relay: HF; the atom's end groups: F₂; the atom's bonds to the solid: 2; the kind of bond: one to the solid)", "what_changes": "the surface and its site", "here": "amorphous SiO₂ with 4.1 F per nm²; site 2; (*O)₂SiF₂; bond to *O (a back bond)"}, {"series": "A molecule breaks one of a surface atom's bonds (the etchant: HF; the proton's relay: HF; the surface: amorphous SiO₂ with 4.1 F per nm²; the site: 2; the atom's end groups at first: F₂; the kind of bond: one to the solid; the earlier steps' gas: HF)", "what_changes": "the number of earlier steps on that atom", "here": "0, (*O)₂SiF₂, bond to *O (a back bond)"}], "method": {"slab": "The slab was cut from a glass that the learned potential PET-MAD-S 1.6 quenched from the melt, and that r²SCAN+rVV10 relaxed to zero stress. Its lower part is held, and the cut bonds there are capped with H or OH. That potential chose which silanols to condense, and annealed the top, and r²SCAN+rVV10 then chose among several forms. F took the place of every silanol's OH, and one Si bears two. For this record DFT relaxed all but the 34 held atoms of the slab's 95 (Si₂₉H₆O₅₄F₆), in a periodic cell of 12.05 by 12.04 Å at 91° (1.45 nm²) that is 25 Å high. The cell's sides and the held atoms' places were set beforehand, with our DFT code, another plane-wave PAW code.", "dft": "Plane-wave PAW DFT in VASP 6.6.1, with a cutoff of 500 eV, the Γ point alone, Gaussian smearing of 0.01 eV and a dipole correction. Each gas is one molecule in a box, at the same cutoff. The PAW datasets are VASP's F_GW_new, H_GW, O_GW_new and Si, whose projectors are applied in real space on slabs. Structures were converged on r²SCAN+rVV10's own forces, to 0.03 eV/Å unless a doubt says otherwise, by our optimiser, in which a learned potential only chooses the next point. Each energy is then a single point from a fresh start, with its total moment held at a whole number. Where a closed shell on a slab had orbitals that polarise easily, or a narrow gap, a start with opposed moments was tried too, and a triplet if that won, if the gap was narrow or, in r²SCAN+rVV10, if one atom had filled and empty levels close together. A molecule with a small gap was tried at other total moments. Other methods began from r²SCAN+rVV10's moments, and on a slab kept an open shell's total. The lowest state is given, and that search can miss a lower one. The values in HSE06-D3(BJ), rev-vdW-DF2 and RPBE are such single points on r²SCAN+rVV10's structures, and not those methods' own minima or saddles. RPBE has no dispersion term, so can put a state that dispersion binds, as it does a large adsorbed molecule, far too high. Short launches in RPBE start each run, seed its spins, and print the charges of r²SCAN+rVV10's orbitals, which they then hold still. Their energies and forces, of which VASP can warn, aren't used. HSE06's exact exchange is on VASP's coarser grid (PRECFOCK = Fast), which by an estimate puts about 1% of such cases off by 0.02 to 0.05 eV, or over 10% of a small value.", "search": "Paths were searched with the potential PET-MAD (PET-MAD-S 1.6, learned from r²SCAN without spin), with D3(BJ) added. From 2 choices of reacting atoms it relaxed 179 poses with the bonds half made, tried to climb from 26 of them to saddles, and drove the bonds from 16 other starts, and found 39 paths, repeats included. 5 of the lowest paths were then tried in DFT. The record gives one that runs downhill from the gas if there is one, and otherwise the lowest, preferring those without side reactions. Each saddle has a negative curvature in DFT, and was followed down on both sides. A lower path, or another reaction altogether, may exist. Any barrier between the gas and the path's start wasn't searched for in DFT. Beside those counts, a second search from 40 new starts, with another learned potential, offered DFT two further paths. The lowest product was also sought by a second search, from new starts. Adsorbed forms were then sought again, by 236 relaxations on PET-MAD, this time also keeping those in which a proton passes to a base. DFT relaxed 1 of the new forms.", "clusters": "A value “on a cluster” is the slab's in HSE06-D3(BJ), plus the named method's less HSE06-D3(BJ)'s on H6F4O2Si2, which is cut from each structure around the reacting atoms, with H on its 4 cut bonds. A gas is its own cluster. Those runs are PySCF's, all-electron and scalar-relativistic (X2C), with density fitting and no counterpoise correction. The functionals are in x2c-TZVPPall with added diffuse functions, and the VV10 and rVV10 terms are evaluated on densities that were converged without them. CCSD(T) is on restricted Hartree–Fock orbitals in x2c-TZVPPall, with a frozen core, and without the empty natural orbitals that MP2 and HSE06 hardly fill. MP2 adds those orbitals and the step to x2c-QZVPPall with diffuse functions, without extrapolating. Whatever the cluster leaves out, such as most of a molecule's binding by dispersion, stays the hybrid's. As a test of the cut, the change from r²SCAN+rVV10 to HSE06-D3(BJ) in the barrier differs by 0.16 eV between cluster and slab, or 22% of that value. In six steps of deposition, ωB97M-V's values on a cluster lay a mean 0.07 eV (6%) from its values on the whole slab in our DFT code, mostly binding more, and 0.19 eV (25%) for one adsorption.", "zero_point_terms": "They are harmonic, from the vibrations of 10 atoms at and around the reacting bonds, with all the others held. DFT's are from central differences of 0.03 Å, which soften the turning of an X–H, so that a free H₂'s or HF's reads up to about 200i cm⁻¹. "}, "known_errors": ["Where 17 saddles from the same search were set against experiments, mostly for small molecules on silicon and metals, r²SCAN+rVV10's energy from the gas was off by 0.38 eV on average (70% of their mean size), and too low in 16. Against seven measured activation energies of eliminations from silanes, halodisilanes and germanes in the gas, r²SCAN+rVV10 with zero-point terms was off by 0.18 eV on average (8%), and missed our mark on the changes between like reactions (0.28 eV off, or about 100% of their mean size). On those molecules ωB97M-V (7%) and CCSD(T) (5%) met our marks. The highest step of one atom's removal didn't predict the measured activation energies of eight whole etches of Si and SiO₂, and missed our mark. Three of those, all by halogens or their atoms, had a stage for which no path to a stable product was found, and the other five were off by 0.8 eV on average (about 80%). These checks, and any counts of repeated searches, are from calculations in our DFT code, another code. The quickest 26 of 28 steps that were searched afresh in both codes had the same sort of outcome, though in one a search found only a part of the path. Their r²SCAN+rVV10 barriers and other energies differed by a mean 0.018 eV (under 2%), and by at most 0.05 eV but for two reaction energies (0.13 and 0.28 eV), whose searches probably found different products. The other 2 weren't compared.", "In a random 44 steps with a whole barrier, a harder search from another seed moved that by a mean 0.04 eV (3%), and lowered no highest saddle by over 0.05 eV, but in two it found only a barrier 0.3 or 0.5 eV (5 or 48%) higher. Of eight with a partial or stray path, it lowered one by 1.05 eV (75% of those barriers' mean). Of 11 with no barrier, it gave a saddle in one. ", "Energies are electronic ones, extrapolated to no smearing, with no zero-point, thermal or entropy terms and no spin–orbit coupling. They hold for this slab and coverage, and the slab's size wasn't varied for this case.", "A lower adsorbed form may still lie nearby. "], "reacting_bonds": {"mechanism_searched": "The reacting Si atom gains F, and the O atom from which it parts gains H. The proton goes by way of a second HF, which takes it and gives up one of its own.", "site_and_mechanism": "by a relay", "bonds_to_form": ["Si72–F96", "F98–H97", "O70–H99"], "bonds_to_break": ["F96–H97", "F98–H99", "Si72–O70"]}, "outcome": "One saddle was found on the path.", "values": [{"quantity": "barrier", "definition": "The energy of the saddle less that of the adsorbed complex. The path itself starts 0.26 eV above the latter, and no barrier between those two was calculated.", "eV": {"r²SCAN+rVV10": 0.74, "CCSD(T) on a cluster": 0.95, "HSE06-D3(BJ)": 0.78, "rev-vdW-DF2": 0.67, "RPBE": 0.61, "ωB97M-V on a cluster": 0.8}, "agreement": "The slab's 3 methods with dispersion span 0.11 eV, or 15% of r²SCAN+rVV10's value.", "zero_point_term_to_add_eV": {"r²SCAN+rVV10": -0.1}}, {"quantity": "saddle's energy from the gas", "definition": "The energy of the saddle less that of the reactants apart. It's negative where the saddle lies below the gas's level.", "eV": {"r²SCAN+rVV10": -0.14, "CCSD(T) on a cluster": 0.35, "HSE06-D3(BJ)": 0.13, "rev-vdW-DF2": -0.03, "RPBE": 0.73, "ωB97M-V on a cluster": 0.17}, "agreement": "The slab's 3 methods with dispersion disagree on the sign, and span 0.27 eV, or 193% of r²SCAN+rVV10's value. RPBE, without dispersion, has the opposite sign to r²SCAN+rVV10. CCSD(T) on a cluster has the opposite sign to r²SCAN+rVV10. ωB97M-V on a cluster has the opposite sign to r²SCAN+rVV10.", "zero_point_term_to_add_eV": {"r²SCAN+rVV10": 0.07}}, {"quantity": "reverse barrier", "definition": "The energy of the saddle less that of the path's end.", "eV": {"r²SCAN+rVV10": 0.76, "CCSD(T) on a cluster": 1.1, "HSE06-D3(BJ)": 0.9, "rev-vdW-DF2": 0.73, "RPBE": 1.03, "ωB97M-V on a cluster": 0.97}, "agreement": "The slab's 3 methods with dispersion span 0.17 eV, or 22% of r²SCAN+rVV10's value.", "zero_point_term_to_add_eV": {"r²SCAN+rVV10": -0.1}}, {"quantity": "largest rise", "definition": "Each method's own largest rise from one state to a later one, between the reactants and the products, among the states that it calculated. In r²SCAN+rVV10 it's from the adsorbed complex to the saddle.", "eV": {"r²SCAN+rVV10": 0.74, "CCSD(T) on a cluster": 0.95, "HSE06-D3(BJ)": 0.78, "rev-vdW-DF2": 0.67, "RPBE": 0.73, "ωB97M-V on a cluster": 0.8}, "agreement": "The slab's 3 methods with dispersion span 0.11 eV, or 15% of r²SCAN+rVV10's value.", "zero_point_term_to_add_eV": {"r²SCAN+rVV10": -0.1}}, {"quantity": "adsorption energy", "definition": "The energy of the adsorbed complex less that of the reactants apart. It's negative where the gas binds, before it reacts. Only places near the reacting sites were searched.", "eV": {"r²SCAN+rVV10": -0.88, "CCSD(T) on a cluster": -0.6, "HSE06-D3(BJ)": -0.65, "rev-vdW-DF2": -0.71, "RPBE": 0.11, "ωB97M-V on a cluster": -0.63}, "agreement": "The slab's 3 methods with dispersion agree on the sign, and span 0.23 eV, or 26% of r²SCAN+rVV10's value. RPBE, without dispersion, has the opposite sign to r²SCAN+rVV10.", "zero_point_term_to_add_eV": {"r²SCAN+rVV10": 0.17}}, {"quantity": "reaction energy", "definition": "The energy of the products apart less that of the reactants apart. It's negative where the step releases energy. The surface after was relaxed from this path's end, and may not be in its lowest form.", "eV": {"r²SCAN+rVV10": -0.39, "CCSD(T) on a cluster": -0.31, "HSE06-D3(BJ)": -0.31, "rev-vdW-DF2": -0.3, "RPBE": -0.1, "ωB97M-V on a cluster": -0.34}, "agreement": "The slab's 3 methods with dispersion agree on the sign, and span 0.09 eV, or 23% of r²SCAN+rVV10's value. RPBE, without dispersion, has the same sign as r²SCAN+rVV10.", "zero_point_term_to_add_eV": {"r²SCAN+rVV10": 0.09}}, {"quantity": "reaction energy before anything leaves", "definition": "The energy of the path's end less that of the reactants apart.", "eV": {"r²SCAN+rVV10": -0.9, "CCSD(T) on a cluster": -0.75, "HSE06-D3(BJ)": -0.77, "rev-vdW-DF2": -0.76, "RPBE": -0.3, "ωB97M-V on a cluster": -0.8}, "agreement": "The slab's 3 methods with dispersion agree on the sign, and span 0.14 eV, or 16% of r²SCAN+rVV10's value. RPBE, without dispersion, has the same sign as r²SCAN+rVV10.", "zero_point_term_to_add_eV": {"r²SCAN+rVV10": 0.17}}, {"quantity": "desorption energy of what leaves", "definition": "The energy of the products apart less that of the path's end. It includes the surface's relaxation afterwards, and no barrier to it was searched for.", "eV": {"r²SCAN+rVV10": 0.51, "CCSD(T) on a cluster": 0.45, "HSE06-D3(BJ)": 0.46, "rev-vdW-DF2": 0.45, "RPBE": 0.2, "ωB97M-V on a cluster": 0.46}, "agreement": "The slab's 3 methods with dispersion agree on the sign, and span 0.06 eV, or 12% of r²SCAN+rVV10's value. RPBE, without dispersion, has the same sign as r²SCAN+rVV10.", "zero_point_term_to_add_eV": {"r²SCAN+rVV10": -0.08}}], "rate_constants": {"about": "log₁₀ of rates in s⁻¹ over one saddle at one site, by harmonic transition-state theory. Each takes its method's energies, and r²SCAN+rVV10's quantum vibrations of the atoms that the zero-point terms cover, with those under 50 cm⁻¹ raised to that. The spread is that of the methods with dispersion. It isn't the whole error, since tunnelling, other paths, anharmonic motion and the other atoms' entropy are left out. None is given where a barrier is too low for the theory, or from a molecule that the method binds by under 3kT. They haven't been checked against measurements, and aren't rates of growth or etching.", "tables": [{"of": "From the adsorbed complex over the saddle. The molecule can desorb instead, so this doesn't rank gases by how readily they react.", "rates": [{"celsius": 25, "log10_per_second": {"r²SCAN+rVV10": 1.1, "CCSD(T) on a cluster": -2.4, "HSE06-D3(BJ)": 0.5, "rev-vdW-DF2": 2.2, "RPBE": null, "ωB97M-V on a cluster": 0.1}, "spread_in_decades": 4.6}, {"celsius": 250, "log10_per_second": {"r²SCAN+rVV10": 5.6, "CCSD(T) on a cluster": 3.6, "HSE06-D3(BJ)": 5.2, "rev-vdW-DF2": 6.2, "RPBE": null, "ωB97M-V on a cluster": 5.0}, "spread_in_decades": 2.6}, {"celsius": 600, "log10_per_second": {"r²SCAN+rVV10": 7.9, "CCSD(T) on a cluster": 6.7, "HSE06-D3(BJ)": 7.7, "rev-vdW-DF2": 8.3, "RPBE": null, "ωB97M-V on a cluster": 7.6}, "spread_in_decades": 1.6}]}, {"of": "Backwards from the path's end over the saddle. The molecule can desorb instead, so this doesn't rank gases by how readily they react.", "rates": [{"celsius": 25, "log10_per_second": {"r²SCAN+rVV10": 0.7, "CCSD(T) on a cluster": -5.1, "HSE06-D3(BJ)": -1.6, "rev-vdW-DF2": 1.3, "RPBE": -3.9, "ωB97M-V on a cluster": -2.9}, "spread_in_decades": 6.4}, {"celsius": 250, "log10_per_second": {"r²SCAN+rVV10": 5.2, "CCSD(T) on a cluster": 1.9, "HSE06-D3(BJ)": 3.9, "rev-vdW-DF2": 5.5, "RPBE": null, "ωB97M-V on a cluster": 3.2}, "spread_in_decades": 3.6}, {"celsius": 600, "log10_per_second": {"r²SCAN+rVV10": 7.6, "CCSD(T) on a cluster": 5.6, "HSE06-D3(BJ)": 6.8, "rev-vdW-DF2": 7.7, "RPBE": null, "ωB97M-V on a cluster": 6.3}, "spread_in_decades": 2.1}]}]}, "notes": ["A separate search over sites and conformers found no product of this equation alone that lies more than 0.05 eV below this path's."], "states": {"about": "All of these are r²SCAN+rVV10's, unless a key names another method. An atom's number is its place in the cell, and a bonded neighbour is any atom within about 1.3 times the sum of the covalent radii, which at a saddle can be a mere contact. Energies count from the surface before the step, with any arriving gas far away. An imaginary wavenumber is from DFT's curvature along a direction that the optimiser's model gave, so its size is roughly a lower limit. Stiff vibrations are the harmonic ones above 1300 cm⁻¹, of the atoms around the reacting bonds alone. A slab's gap and edges are those of the whole thin slab at its k-points, surface states and underside included, so they aren't the material's own. Where a molecule has no bound empty level, its LUMO is a state of its box. The dipole is the whole cell's, and is positive where its positive end is on top. Bader's charges are from VASP's smooth valence density, in basins that critic2 found, and in tests lay up to 0.23 e from those of our DFT code (about 6% of Si's, and 10% of H's). ", "in_order": [{"state": "the surface before the step", "is": "a minimum", "lengths_Å": {"Si72–O70": 1.61}, "bonded_neighbours_Å": {"O70": "Si79 1.61, Si72 1.61", "Si72": "F92 1.56, F93 1.58, O60 1.60, O70 1.61"}, "bader_charges_e": {"O70": -1.61, "Si72": 3.27}, "gap_eV": {"r²SCAN+rVV10": 6.49, "HSE06-D3(BJ)": 7.63}, "band_edges_from_the_vacuum_eV": {"r²SCAN+rVV10": {"highest_filled": -8.84, "lowest_empty": -2.35}, "HSE06-D3(BJ)": {"highest_filled": -9.82, "lowest_empty": -2.19}}, "dipole_e_Å": -0.9, "angles_deg": {"Si72–O70–Si79": 128}}, {"state": "the first arriving gas", "is": "a molecule of HF", "lengths_Å": {"F96–H97": 0.92}, "stiff_vibrations_per_cm": [4055], "bonded_neighbours_Å": {"F96": "H97 0.92", "H97": "F96 0.92"}, "bader_charges_e": {"F96": -0.77, "H97": 0.77}, "homo_lumo_gap_eV": {"r²SCAN+rVV10": 9.72, "HSE06-D3(BJ)": 10.73}}, {"state": "the second arriving gas", "is": "a molecule of HF", "lengths_Å": {"F98–H99": 0.92}, "stiff_vibrations_per_cm": [4055], "bonded_neighbours_Å": {"F98": "H99 0.92", "H99": "F98 0.92"}, "bader_charges_e": {"F98": -0.77, "H99": 0.77}, "homo_lumo_gap_eV": {"r²SCAN+rVV10": 9.72, "HSE06-D3(BJ)": 10.73}}, {"state": "the adsorbed complex", "is": "a minimum off the path, the lowest that was found with the gas whole, which may lie at another site", "energy_eV": -0.88, "lengths_Å": {"F98–H97": 1.62, "F96–H97": 0.95, "F98–H99": 0.95, "H99–O63": 1.66, "F96–Si52": 2.96}, "stiff_vibrations_per_cm": [3359, 3529], "bonded_neighbours_Å": {"Si52": "O54 1.61, O33 1.61, O61 1.62, O53 1.64", "O63": "Si48 1.65, Si74 1.66", "F96": "H97 0.95", "H97": "F96 0.95", "F98": "H99 0.95", "H99": "F98 0.95"}, "bader_charges_e": {"Si52": 3.27, "O63": -1.61, "F96": -0.82, "H97": 0.79, "F98": -0.84, "H99": 0.82, "sum over the atoms from the gas": -0.04}, "gap_eV": {"r²SCAN+rVV10": 6.48, "HSE06-D3(BJ)": 7.63}, "dipole_e_Å": -0.8}, {"state": "the path's start", "is": "a minimum", "energy_eV": -0.62, "lengths_Å": {"Si72–F96": 2.78, "F98–H97": 1.78, "O70–H99": 1.76, "F96–H97": 0.94, "F98–H99": 0.94, "Si72–O70": 1.64}}, {"state": "the saddle", "is": "a saddle", "energy_eV": -0.14, "lengths_Å": {"Si72–F96": 1.88, "F98–H97": 1.12, "O70–H99": 1.2, "F96–H97": 1.18, "F98–H99": 1.15, "Si72–O70": 1.74}, "angles_deg": {"H97–F96–Si72": 118, "O70–Si72–F96": 82, "F96–H97–F98": 155, "H99–F98–H97": 85, "F98–H99–O70": 162, "Si72–O70–H99": 117}, "imaginary_wavenumber_per_cm": 678, "stiff_vibrations_per_cm": [1399, 1665, 2097], "bonded_neighbours_Å": {"O70": "H99 1.20, Si79 1.65, Si72 1.74", "Si72": "F92 1.57, F93 1.63, F96 1.88, O60 1.62, O70 1.74", "F96": "H97 1.18, Si72 1.88", "H97": "F98 1.12, F96 1.18", "F98": "H97 1.12, H99 1.15", "H99": "F98 1.15, O70 1.20"}, "bader_charges_e": {"O70": -1.57, "Si72": 3.29, "F96": -0.81, "H97": 0.75, "F98": -0.74, "H99": 0.71}, "gap_eV": {"r²SCAN+rVV10": 6.47, "HSE06-D3(BJ)": 7.62}, "dipole_e_Å": -0.84}, {"state": "the path's end", "is": "a minimum", "energy_eV": -0.9, "lengths_Å": {"Si72–F96": 1.57, "F98–H97": 0.94, "O70–H99": 0.98, "F96–H97": 2.93, "F98–H99": 1.71, "Si72–O70": 2.8}, "stiff_vibrations_per_cm": [3514, 3763], "bonded_neighbours_Å": {"O70": "H99 0.98, Si79 1.60", "Si72": "F93 1.56, F92 1.57, F96 1.57, O60 1.61", "F96": "Si72 1.57", "H97": "F98 0.94", "F98": "H97 0.94", "H99": "O70 0.98"}, "bader_charges_e": {"O70": -1.49, "Si72": 3.28, "F96": -0.84, "H97": 0.79, "F98": -0.78, "H99": 0.7}, "gap_eV": {"r²SCAN+rVV10": 6.49, "HSE06-D3(BJ)": 7.62}, "dipole_e_Å": -0.94}, {"state": "the surface after the step", "is": "a minimum", "lengths_Å": {"Si72–F96": 1.57, "O70–H99": 0.96, "Si72–O70": 2.88}, "stiff_vibrations_per_cm": [3818], "bonded_neighbours_Å": {"O70": "H99 0.96, Si79 1.61", "Si72": "F93 1.56, F92 1.57, F96 1.57, O60 1.61", "F96": "Si72 1.57", "H99": "O70 0.96"}, "bader_charges_e": {"O70": -1.47, "Si72": 3.28, "F96": -0.84, "H99": 0.69}, "gap_eV": {"r²SCAN+rVV10": 6.49, "HSE06-D3(BJ)": 7.63}, "band_edges_from_the_vacuum_eV": {"r²SCAN+rVV10": {"highest_filled": -8.74, "lowest_empty": -2.25}, "HSE06-D3(BJ)": {"highest_filled": -9.71, "lowest_empty": -2.08}}, "dipole_e_Å": -0.8}, {"state": "the leaving gas", "is": "a molecule of HF", "lengths_Å": {"F98–H97": 0.92}, "stiff_vibrations_per_cm": [4050], "bonded_neighbours_Å": {"H97": "F98 0.92", "F98": "H97 0.92"}, "bader_charges_e": {"H97": 0.75, "F98": -0.75}, "homo_lumo_gap_eV": {"r²SCAN+rVV10": 9.72, "HSE06-D3(BJ)": 10.72}}]}, "structures": {"about": "Positions in Å of the reacting groups and the atoms that hold them, with the vacuum along +z. The minima and saddles are r²SCAN+rVV10's. The slab is periodic in its plane, so two bonded atoms may be printed a cell apart.", "the path's start": "O60 8.00 5.95 13.07; O70 9.76 6.68 15.01; Si72 8.58 5.64 14.53; Si79 11.36 6.42 14.90; F92 7.47 5.50 15.61; F93 9.34 4.25 14.46; F96 7.23 8.01 15.09; H97 7.71 8.78 15.34; F98 9.36 9.19 15.88; H99 9.57 8.30 15.68", "the saddle": "O60 7.99 5.95 13.07; O70 9.85 6.81 15.12; Si72 8.43 5.93 14.63; Si79 11.43 6.38 14.97; F92 7.43 5.46 15.75; F93 9.33 4.57 14.56; F96 7.63 7.61 14.84; H97 8.27 8.48 15.31; F98 9.20 8.95 15.73; H99 9.69 7.94 15.49", "the path's end": "O60 7.80 5.92 13.05; O70 9.71 7.30 14.66; Si72 7.34 5.82 14.59; Si79 11.17 6.66 14.82; F92 5.95 5.10 14.68; F93 8.39 4.98 15.39; F96 7.11 7.21 15.28; H97 8.35 9.82 15.76; F98 9.12 9.45 16.16; H99 9.49 8.04 15.27"}, "notes_on_the_results": {"doubts": ["This is one patch of 1.5 nm² of one glass, whose sites differ from each other and from other patches'. It has strained small rings, and hollows about 5 Å deep. Its highest filled level lies at its back."]}, "run_times": ["search for the lowest product with the learned potential PET-MAD and D3(BJ), 2 runs (97 to 99 atoms): 291 to 598 s each on 16 vCPUs (AMD EPYC).", "search for the step's paths with the learned potential PET-MAD and D3(BJ) (99 atoms): 3,541 s on 16 vCPUs (AMD EPYC).", "starts for a second search with the learned potential PET-MAD and D3(BJ) (99 atoms): 628 s on 8 vCPUs (AMD EPYC).", "searches for saddles and their ends with a learned potential, and not DFT (99 atoms): 46 s on one shared H100.", "single points on a second search's paths with the learned potential PET-MAD and D3(BJ) (99 atoms): 133 s on 4 vCPUs (AMD EPYC).", "first guesses at the step's saddles with the learned potential PET-MAD and D3(BJ) (97 atoms): 327 s on 16 vCPUs (AMD EPYC).", "relaxations with a learned potential, and not DFT (97 atoms): 46 s on one shared H100.", "checks of the proposed structures with the learned potential PET-MAD and D3(BJ) (97 atoms): 14 s on 8 vCPUs (Intel Xeon).", "search for adsorbed complexes with the learned potential PET-MAD and D3(BJ), 2 runs (99 atoms): 405 to 422 s each on 16 vCPUs (Intel Xeon).", "single points of a molecule or a capped cluster in HSE06-D3(BJ), ωB97M-V, r²SCAN+rVV10, in a triple-zeta basis, in PySCF, 7 runs (2 to 14 atoms): 8 to 111 s each on 8 vCPUs (AMD EPYC).", "CCSD(T) of a molecule or a capped cluster in a triple-zeta basis, with MP2 in a quadruple-zeta one, in PySCF, 3 runs (2 to 10 atoms): 5 to 128 s each on 8 vCPUs (AMD EPYC).", "CCSD(T) of a molecule or a capped cluster in a triple-zeta basis, with MP2 in a quadruple-zeta one, in PySCF, 4 runs (12 to 14 atoms): 236 to 448 s each on 16 vCPUs (AMD EPYC, Intel Xeon)."]}